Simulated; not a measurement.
{"formula": "Eu2GeSe4", "space_group": "P2_1", "property": "Bader charges", "method": {"name": "r²SCAN+rVV10, with Bader's analysis of the density", "program": "our DFT code", "known_error": "In our tests on over 100 crystals, our DFT code's and VASP's mean charges of an element differed by 0.01 e in the median, and by about 0.3 e at most, in perchlorates, where our DFT code's match a calculation with all the electrons."}, "notes": ["A Bader charge is not an oxidation state: in a salt it's usually smaller, and in an alloy it also counts how the atoms share the space.", "Our own script averages the atoms' charges, and gives any maximum of the density on a bond between two like atoms of a non-metal or metalloid to those atoms.", "The remaining notes are on the crystal's structure and ground state.", "A real form can lie above another if it is made at high pressure or temperature. DFT can also misrank two forms, as r²SCAN puts rutile above anatase, and hcp Co above bcc.", "r²SCAN can make the volume of a compound of divalent Eu 5% too small.", "r²SCAN puts europium's filled 4f states too high, so the real gap may be much wider than r²SCAN's.", "r²SCAN+rVV10 can choose the wrong magnetic order, or give one to a crystal that really has none."], "structure": {"cell": {"a": 6.881, "b": 7.07, "c": 8.227, "beta": 107.81}, "sites": [["Eu", "2a", 0.2247, 0, 0.0562], ["Eu", "2a", 0.2501, 0.9863, 0.5626], ["Ge", "2a", 0.2338, 0.5304, 0.8065], ["Se", "2a", 0.0206, 0.2693, 0.2623], ["Se", "2a", 0.0231, 0.259, 0.7508], ["Se", "2a", 0.4217, 0.5848, 0.0953], ["Se", "2a", 0.4254, 0.5686, 0.6135]], "relaxed_in": "r²SCAN+rVV10", "starting_structure": "a measured one from the Crystallography Open Database"}, "values": {"mean_charges_e": {"Eu": 1.49, "Ge": 0.97, "Se": -0.99}, "mean_basin_volumes_Å3": {"Eu": 20.9, "Ge": 14.9, "Se": 33.5}}, "ground_state": {"method": "r²SCAN+rVV10", "program": "our DFT code", "energy_above_hull_meV_per_atom": 23, "magnetic_order": "ferromagnetic"}, "notes_on_the_results": {"notes": ["The remaining notes are on the crystal's structure and ground state.", "Another structure of this formula, one built by analogy with a form of Sr₂GeSe₄, in space group Ama2, lies 10 meV per atom below the crystal."]}, "run_times": {"this_property": ["Our DFT code, r²SCAN+rVV10 single point with Bader charges (14 atoms, 120 k-points, spin-polarised): 2.4 min on 16 vCPUs (AMD EPYC)."]}}